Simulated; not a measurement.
{"formula": "NiPd4Pt", "space_group": "P2/m", "property": "orbital make-up of the electronic states", "method": {"name": "r²SCAN, with Löwdin's projections of the states", "program": "our DFT code", "known_error": "In our tests on 61 crystals, our DFT code and VASP agreed within 0.05 eV on a centre and 1 point on a share nine times in ten, but another choice of orbitals often changes a share by 10 to 60% of itself, and typically moves a centre by 0.1 eV, or by 0.3 for an early metal's d and 0.7 for a metal's p."}, "notes": ["Our DFT code projects the states on free atoms' orbitals, made orthogonal by Löwdin's method, and our own script averages over energy, so counts and shares are approximate.", "A shell's centre is the mean energy of the middle 80% of its filled states, over all its element's atoms, and its marks are the means around their 10% and 90% points. Its count includes its share of the bonds, so a formally empty shell has one too.", "Energies are from the Fermi level, and states are counted down to −12 eV. A shell may have gaps between its marks, so its centre is a mean and needn't be a level. Weight in a distant band can pull a mark far out, and the centre too.", "Densities of states are of both spins, and are converged to about 5%, except beside narrow peaks and in dips. Those at the Fermi level are averaged over about 0.1 eV, so beside a steep edge they take in its tail.", "The rest of the states lies in shells that aren't named, such as most elements' outer s, or in no orbital, as between the atoms. Most metals' empty p shells aren't projected on, so their neighbours' counts and shares take in part of that weight.", "These states are calculated without spin–orbit coupling, which would split Pt 5d.", "The remaining notes are on the crystal's structure and ground state.", "r²SCAN can give a metal moments that are too large, or that the real one lacks, and can choose the wrong order."], "structure": {"cell": {"a": 4.739, "b": 2.751, "c": 6.659, "beta": 90.49}, "sites": [["Ni", "1a", 0, 0, 0], ["Pd", "2m", 0.3318, 0, 0.6692], ["Pd", "2n", 0.1611, 0.5, 0.3235], ["Pt", "1e", 0.5, 0.5, 0]], "relaxed_in": "r²SCAN", "starting_structure": "a calculated one from the Alexandria database"}, "values": {"filled_shells": {"Ni 3d": {"electrons_per_atom": 8.6, "centre_eV": -2.44, "lower_mark_eV": -4.4, "upper_mark_eV": -0.8}, "Pd 4d": {"electrons_per_atom": 9.3, "centre_eV": -2.77, "lower_mark_eV": -5.0, "upper_mark_eV": -0.7}, "Pt 5d": {"electrons_per_atom": 9.0, "centre_eV": -3.24, "lower_mark_eV": -5.4, "upper_mark_eV": -0.7}}, "states_at_the_fermi_level_per_eV_per_atom": 1.09, "mean_states_per_eV_per_atom_in_ranges_from_the_fermi_level": {"−1.5 to 0 eV": 1.56, "−0.3 to 0 eV": 1.12, "0 to 0.3 eV": 0.93, "0 to 1.5 eV": 0.54}, "shares_at_the_fermi_level_percent": {"Pd 4d": 62, "Pt 5d": 18, "Ni 3d": 12, "the rest": 8}, "states_at_the_fermi_level_per_eV_per_atom_of_its_element": {"Ni 3d": 0.81, "Pd 4d": 1.02, "Pt 5d": 1.16}}, "ground_state": {"method": "r²SCAN", "program": "our DFT code", "energy_above_hull_meV_per_atom": 26, "magnetic_order": "ferromagnetic"}, "notes_on_the_results": {"notes": ["Within 1.5 eV of the Fermi level the density of states, per eV and atom and averaged over about 0.1 eV, is highest (1.95) at the lower end of that range. Within 1.5 eV of the Fermi level it is lowest (0.25) at the upper end of that range."]}, "run_times": {"this_property": ["Our DFT code, r²SCAN single point with density of states (6 atoms, 624 k-points, 3,360-point k-mesh for the density of states, spin-polarised): 8.4 min on 16 vCPUs (Intel Xeon)."]}}